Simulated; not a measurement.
{"formula": "Ba3Pd6Sb2As", "space_group": "P-3m1", "property": "Mössbauer parameters", "of": {"nucleus": "121Sb"}, "method": {"name": "r²SCAN+rVV10", "program": "dft", "known_error": "In our tests its isomer shifts missed 16 measured ones by 0.5 mm/s on average, and its quadrupole couplings missed 83 measured ones of various elements, three of them Sb's, by 10% in the median."}, "notes": ["The parameters are for atoms at rest. Velocities are for the γ ray of 37.13 keV. The coupling is eQVzz, for the ground level's tabulated quadrupole moment Q of −543 mb (Stone, IAEA, INDC(NDS)-0833, 2021).", "The isomer shift is against InSb, from the density at the nucleus by a straight line that is fitted to the measured shifts of 16 sites. In our tests that line put InSb itself at +0.47 mm/s, and not at zero. How well it ranks similar crystals hasn't been tested.", "Spin–orbit coupling is left out, which can move the gradients at and beside Sb. In our tests it moved some heavy elements' by next to nothing, and Bi's in Bi₂Se₃ by over half."], "structure": {"cell": {"a": 6.532, "c": 8.345}, "sites": [["Ba", "1a", 0, 0, 0], ["Ba", "2d", "1/3", "2/3", 0.2854], ["Pd", "6i", 0.1899, 0.8101, 0.6252], ["Sb", "2d", "1/3", "2/3", 0.8739], ["As", "1b", 0, 0, 0.5]], "relaxed_in": "r²SCAN+rVV10", "starting_structure": "a calculated one from the Alexandria database"}, "values": {"sites": {"Sb": {"isomer_shift_mm_per_s": 0.77, "quadrupole_coupling_mm_per_s": 5.28, "Vzz_1e21_V_per_m2": -12.0, "asymmetry": 0, "Vzz_axis": "along c"}}}, "ground_state": {"method": "r²SCAN+rVV10", "program": "dft", "energy_above_hull_meV_per_atom": 79, "magnetic_order": "none"}, "notes_on_the_results": {"notes": ["By Löwdin's projections, Sb's valence shell holds 1.57 s and 3.69 p electrons, of which the p orbital along the axis of Vzz holds 1.26 electrons, and the two across it 1.22 each on average. These counts move charge from anions to cations, so they compare only between sites with like neighbours, and to about 0.03 electron. In our tests an imbalance of under 0.2 electron followed the gradient poorly. In a few test crystals an s electron was worth about −19 mm/s of shift, and a p electron +1."]}, "run_times": {"this_property": ["r²SCAN+rVV10 single point with electric field gradients, 2 runs (12 atoms): 11 s (288 k-points) and 27 s (800 k-points) on 16 vCPUs.", "r²SCAN+rVV10 single point (12 atoms, 288 k-points): 13 s on 16 vCPUs (AMD EPYC).", "Together these used 14 vCPU-minutes."]}}